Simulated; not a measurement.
{"formula": "YbNi4Cd", "space_group": "F-43m", "property": "surface energy and work function", "of": {"face": "(1 1 1)", "terminations": ["Cd, with Ni at 0.49 Å beneath it as cut", "3 Ni, with Yb at 1.50 Å beneath it as cut"]}, "method": {"name": "r²SCAN on a slab", "program": "dft", "known_error": "In our r²SCAN tests on four faces of Fe and Ni, work functions were 0.25 to 1.0 eV too low, and Fe's mean surface energy matched measurement; other magnets' are untested."}, "notes": ["The slab was started in the crystal's magnetic order, and no other was tried at the face.", "Its f electrons can settle in other orbitals than the crystal's, which isn't checked directly. In our tests that moved a metal's surface energy by about 0.1 J/m², and made an oxide's far too high.", "The surface stress is rough: in our test on one face of a metal, it went from 0.8 to 1.9 N/m with the mesh and the thickness.", "The moments are sizes, for each element's outermost atoms, however deep those lie. Each is within a sphere whose radius is about 0.4 of its atom's shortest bond, so a change in that bond at the face changes the value by that alone.", "The cut breaks 28.8 Ni–Cd (2.87 Å), 14.4 Ni–Ni (2.44 Å), 14.4 Yb–Ni (2.88 Å) and 4.8 Yb–Cd (3.00 Å) bonds per nm², for the two new faces together.", "The slab's two sides differ, so its energy and stress are their means, and any pair of numbers is in the order of the terminations.", "The slab is bare and stoichiometric. A learned potential (PET-OMat) chose its cut and starting positions, from which r²SCAN relaxed it, with its middle held. A reconstruction may have been missed, and no other thickness was tried.", "The values leave out spin–orbit coupling.", "The remaining notes are on the crystal's structure and ground state.", "r²SCAN binds trivalent Yb too weakly, by about 0.6 eV for each Yb atom beyond its usual error, and divalent YbCl₂ by 0.4, in our tests against measurement. It also puts Yb's filled 4f levels too high, which narrows the gap of a compound of divalent Yb or closes it.", "r²SCAN can give a metal moments that are too large, or that the real one lacks, and can choose the wrong order."], "caution": "Some of these results are doubtful; see the notes after them.", "structure": {"cell": {"a": 6.938}, "sites": [["Yb", "4a", 0, 0, 0], ["Ni", "16e", 0.6243, 0.6243, 0.6243], ["Cd", "4c", 0.25, 0.25, 0.25]], "relaxed_in": "r²SCAN", "starting_structure": "a calculated one from the Materials Project", "slab": {"atoms": 24, "thickness_A": 16.0, "surface_cell": {"a": 4.91, "b": 4.91, "gamma": 120.0}}}, "values": {"mean_surface_energy_J_per_m2": 1.79, "work_function_eV": [4.44, 4.74], "mean_tensile_surface_stress_averaged_over_directions_N_per_m": 0.9, "outer_atoms_move_out_from_slab_middle_A": [{"Cd": 0.01}, {"Ni": -0.09}], "moment_within_spheres_of_topmost_atoms_μB": [{"Yb": 0.35}, {"Yb": 0.46}], "their_moment_within_spheres_in_the_crystal_μB": [{"Yb": 0.51}, {"Yb": 0.51}]}, "ground_state": {"method": "r²SCAN", "program": "dft", "energy_above_hull_meV_per_atom": 0, "magnetic_order": "antiferromagnetic"}, "notes_on_the_results": {"notes": ["Those differ slightly, which adds to the error of any difference between the runs, and can by itself fail a check.", "Another cut of this face, which the learned potential puts about as low or lower, wasn't calculated to the end or failed a check."]}, "run_times": {"this_property": ["The learned potential PET-OMat, first guess at the structure, which DFT may not use (12 atoms): 6 s on 4 vCPUs (AMD EPYC).", "The learned potential PET-OMat, screening and relaxations of candidate slabs, 3 runs (at most 96 atoms): from 28 s (1 face) to 1.7 min (7 faces) on 16 vCPUs (AMD EPYC), summing to 3.0 min.", "r²SCAN relaxation in a fixed cell, 6 runs (spin-polarised, cell with vacuum): from 96 s (24 atoms, 64 k-points, 4 steps) to 53 min (72 atoms, 16 k-points, 6 steps) on 16 vCPUs (Intel Xeon), summing to 2.6 h.", "r²SCAN single point, with its SCF unconverged, 2 runs (spin-polarised, cell with vacuum): 21 min (24 atoms, 144 k-points) and 3.1 h (36 atoms, 72 k-points) on 16 vCPUs (Intel Xeon).", "r²SCAN single point, 2 runs (spin-polarised, cell with vacuum): 36 min (24 atoms, 144 k-points) and 4.5 h (36 atoms, 72 k-points) on 32 vCPUs (Intel Xeon).", "r²SCAN single point, 9 runs (spin-polarised): from 4.2 min (12 atoms, 1,296 k-points) to 55 min (60 atoms, 49 k-points, cell with vacuum) on 16 vCPUs (Intel Xeon), summing to 3.5 h.", "r²SCAN single point (72 atoms, 36 k-points, spin-polarised, cell with vacuum): 32 min on 32 vCPUs (Intel Xeon).", "r²SCAN relaxation in a fixed cell, with its SCF unconverged (36 atoms, 32 k-points, spin-polarised, cell with vacuum): 94 min on 16 vCPUs (Intel Xeon).", "r²SCAN relaxation in a fixed cell (36 atoms, 32 k-points, spin-polarised, cell with vacuum, 5 steps): 4.6 h on 32 vCPUs (Intel Xeon).", "Together these used 507 vCPU-hours.", "These runs were for 7 cuts of its faces together."]}}